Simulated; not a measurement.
{"property": "capture of carriers at a defect's level", "host": "rock-salt MgO", "formula": "MgO", "space_group": "Fm-3m", "defect": "Nb on a site of Mg", "symbol": "Nb_Mg", "level": "(+2/+1)", "series": ["Capture at the levels of Nb_Mg in rock-salt MgO", "Capture at the (+2/+1) level of Nb_Mg in rock-salt MgO, alone and with a neighbouring defect", "Capture at the (+2/+1) level of defects on a site of Mg in rock-salt MgO", "Capture at the (+2/+1) level of Nb on a cation's site, in several hosts"], "method": "Every value is calculated by DFT, and not measured, in our plane-wave PAW DFT code. Each is under its method's name: the screened hybrid HSE06; DD-r²SCAN, which is r²SCAN with a share of 1/ε∞ = 0.333 of unscreened exact exchange; the middle-range hybrid HISS; or plain r²SCAN, whose gap is too narrow. The cell has 160 sites, on r²SCAN's lattice, with one mean-value k-point and smooth cutoffs centred on 510 eV (HSE06 and HISS) and 540 eV (DD-r²SCAN and r²SCAN). Each charge's start came from a search of many sites, shapes and spins in r²SCAN and HSE06. HSE06 relaxed those starts. To find two states that a downhill path joins, one charge's structure is then given the other charge and relaxed. Each method relaxed both states at those spins, and followed each along the line through the minima, with closed shells kept unpolarised. Lower electronic states were searched for at both minima's structures, and not at the other points. The points take a looser SCF tolerance than the default, which moved a test's energy by under 0.2 meV. Where the carrier leaves its orbital on the defect, the difference of the two curves is extended as a straight line. Levels have Kumagai and Oba's correction (Phys. Rev. B 89, 195205), and count from that method's own band edges. The ions beyond the cell are added, as a second vibration that a point charge displaces, to the relaxation energies, Huang–Rhys factors, light, barriers and cross-sections. Cross-sections follow Alkauskas, Yan and Van de Walle (Phys. Rev. B 90, 075202), on each method's anharmonic curves. All take HSE06's electron–phonon coupling with the bands within 26 meV of the edge, uncorrected for the cell's charge, and a point charge's Sommerfeld factor at HSE06's harmonic mean mass. That analysis is by our own code. There is no spin–orbit coupling, dispersion term, vibrational entropy or narrowing of the gap by vibrations.", "lab_check": {"result": "This kind missed most of the marks that were set before it was compared with measurements. Only its levels passed. The figures are HSE06's, mostly for Si, Ge and GaN, and no gate oxide or silicon nitride was checked.", "levels": "Passed in HSE06 and DD-r²SCAN, and missed in the other two. 55 of 57 were found, and missed by 0.13 eV on average (10% of the gap), and by up to 0.67. DD-r²SCAN's missed by 0.13, HISS's by 0.18 and r²SCAN's by 0.28. Differences within a host missed by 0.14 eV, which is 90% of their mean size, though those over 0.2 eV had the right sign in 93% of pairs. The only three in oxides (Ga₂O₃ and ZnO) were all about 0.4 eV too shallow (34 to 71% of their depth). HSE06's gaps of GaN and AlN are 8% too narrow, and the other hybrids' 5 to 16% too wide. Oxides' gaps may be further off.", "relaxation_energies": "Missed. 20 were too large by 0.17 eV on average (53% of the measured mean), as an offset and not a factor, and the other hybrids' were larger still. In GaN about 0.07 eV of that comes from how the measured ones are defined. Changes within a host were good to 28%, and those over 0.1 eV had the right sign in 96% of pairs. Ten phonon energies were 37% too low, largely as they leave out the ions beyond the cell.", "light": "Missed. All 16 energies were too low, by 0.45 eV on average (17%; DD-r²SCAN's missed by 12% and HISS's by 11%) and by up to 1.3 in ZnO, though changes over 0.2 eV within a host all had the right sign. Ten widths in GaN were within 11% on average, but their order was unreliable.", "cross_sections": "Missed badly. 30 of 44 got a value. The 16 that release under three times their relaxation energy were off by a median factor of 10, and by up to 10⁵. The other 14 were off by a median factor of about 6,000, and by up to 10¹⁰ or more, nearly all too low, as were all 7 at attractive centres.", "barriers": "Missed. The cross-sections' own had a value for only 11, which missed by 0.02 eV on average, or as much as their size. Of the 16 classical barriers on the curves, 8 were under 0.1 eV, and the rest were 0.12 to 2.3 eV. So a high barrier or a small cross-section here doesn't show that the real capture is slow."}, "known_error": "A random sample, of 69 levels of 25 defects, was repeated in HSE06 in a cell about twice as large, at one k-point. In gaps over 2 eV the levels moved by 0.3% of the gap on average, the relaxation energies by 1.5% of their mean and the barriers by 5% of theirs. In narrower gaps those were 1.3%, 7% and 27%, the last mostly in a few cases. Cross-sections typically moved under twofold, but at worst by over 10⁵ (in Ge). By the later, fuller set of those repeats, about one in nine distances between the minima, and one in seven Huang–Rhys factors, moved by 10% or more. Searching 26 crossings in all coordinates changed their barriers by about 20% of their mean, and lowered 5 by over 0.1 eV. In a small cell, VASP's HSE06 repeated 172 sums of the two relaxation energies to 0.3% of their mean in the wider gaps, and to 0.5% in the narrower. In one more it ended in another electronic state, and was 55% higher. A barrier that rests on an extended curve is rough. Searching 47 defects again, with three times the random moves, found a state that was over 0.1 eV lower at 5 of their 154 stable charges (3%), all in oxides.", "definitions": "Q is the mass-weighted distance along the straight line from the higher charge's minimum (x = 0) to the lower's (x = 1). A charge's relaxation energy is its energy at the other's structure above its own minimum. Its phonon energy is from the cell's curvature along Q about that minimum, and its Huang–Rhys factor counts the phonons in its relaxation. A barrier on the curves is the least classical energy at which the two states meet, with the carrier at its band's edge. Tunnelling or a crossing off the line can make a real activation energy far lower, and a repulsive centre's field adds to it. Marcus's is (released − λ)²/4λ, for the mean relaxation energy λ, where the two are within twofold. A capture is inverted if it releases more than the final charge's relaxation energy. Light's energies are vertical ones, between the level and that band's edge. They're given where they lie in the gap and both charges keep the carrier on the defect, and don't show that it glows. A width is at half height, for a Gaussian. It takes one vibration along the line for all those in the cell, and so is narrower than they would give wherever soft and stiff ones both take part. A cross-section is for direct capture by many phonons alone, into one final structure, and is the coefficient over √(3kT/m), with the density-of-states mass. It leaves out capture through excited or hydrogen-like states, other vibrations, Auger capture and light, so a real one can be far larger. The carrier is taken to be in its band, though many oxides trap holes by themselves. A host's atom between the sites, with an empty site beside it, has sometimes just swung aside by about 1 Å, with its bonds whole. A small v is a vacancy.", "notes_with_values_in_HSE06_unless_they_name_another_method": ["Some of these results are doubtful; see the notes after them."], "band_gap_eV": {"HSE06": 6.54, "DD-r²SCAN": 8.62, "HISS": 7.81, "r²SCAN": 5.69}, "level_above_valence_band_eV": {"HSE06": 3.64, "DD-r²SCAN": 4.56, "HISS": 4.15, "r²SCAN": 2.88}, "distance_between_the_minima_u½Å": {"HSE06": 1.08, "DD-r²SCAN": 1.11, "HISS": 1.1, "r²SCAN": 1.06}, "longest_move_of_an_atom_Å": {"HSE06": 0.11, "DD-r²SCAN": 0.12, "HISS": 0.12, "r²SCAN": 0.11}, "part_of_each_relaxation_energy_from_ions_beyond_the_cell_eV": 0.42, "states": [{"charge": 2, "net_spin_μB": 1, "structure_in_HSE06": "One Nb lies on a 6-fold site of Mg, with 6 O at 2.00 to 2.09 Å.", "relaxation_energy_eV": {"HSE06": 1.26, "DD-r²SCAN": 1.34, "HISS": 1.34, "r²SCAN": 1.19}, "phonon_energy_meV": {"HSE06": 80, "DD-r²SCAN": 82, "HISS": 83, "r²SCAN": 79}, "Huang_Rhys_factor": {"HSE06": 15.0, "DD-r²SCAN": 16.0, "HISS": 16.0, "r²SCAN": 14.0}}, {"charge": 1, "net_spin_μB": 2, "structure_in_HSE06": "One Nb lies on a 6-fold site of Mg, with 6 O at 2.11 to 2.18 Å.", "relaxation_energy_eV": {"HSE06": 1.29, "DD-r²SCAN": 1.38, "HISS": 1.37, "r²SCAN": 1.25}, "phonon_energy_meV": {"HSE06": 78, "DD-r²SCAN": 80, "HISS": 80, "r²SCAN": 77}, "Huang_Rhys_factor": {"HSE06": 16.0, "DD-r²SCAN": 17.0, "HISS": 17.0, "r²SCAN": 15.0}}], "electron_capture": {"reaction": "Nb_Mg(+2) + e⁻ → Nb_Mg(+1)", "centre": "attractive", "energy_released_eV": {"HSE06": 2.9, "DD-r²SCAN": 4.06, "HISS": 3.66, "r²SCAN": 2.81}, "barrier_rests_on_an_extended_curve_in": "HSE06, DD-r²SCAN, HISS and r²SCAN", "Marcus's_barrier_eV": {"HSE06": 0.52, "DD-r²SCAN": 1.35, "HISS": 0.98, "r²SCAN": 0.51}, "emitted_light_eV": {"HSE06": 1.61, "DD-r²SCAN": 2.69, "HISS": 2.29, "r²SCAN": 1.56}, "its_width_at_0_K_eV": {"DD-r²SCAN": 0.8, "r²SCAN": 0.76}, "absorbed_light_that_frees_the_carrier_eV": {"HSE06": 4.16, "DD-r²SCAN": 5.4, "HISS": 5.0, "r²SCAN": 4.0}, "doubts_on_the_cross_section": "The coupling along the line is very weak, as it is where symmetry forbids it, so other vibrations, or a band just past the edge, may carry the capture. The coupling was taken at a minimum beyond the stretch over which the curves follow one orbital, so it may be another orbital's. The coupling is that of one of several orbitals of nearly the same energy, so the carrier's own may differ. An attractive centre often captures much faster through its hydrogen-like states.", "direct_multiphonon_cross_section_at_300_K_cm²": {"HSE06": 1.9e-22, "DD-r²SCAN": "under 1e-24", "HISS": "under 1e-24", "r²SCAN": 2.7e-22}, "in_HSE06": {"coupling_eV_per_u½Å": 0.0004, "coupling_taken_at": "Nb_Mg(+2)", "Sommerfeld_factor_at_300_K": 20.0, "coefficient_at_300_K_cm³_per_s": 3.7e-15, "cross_section_cm²": {"150 K": 2.5e-22, "450 K": 2.8e-22}, "its_activation_energy_near_300_K_eV": 0.01}}, "hole_capture": {"reaction": "Nb_Mg(+1) + h⁺ → Nb_Mg(+2)", "centre": "repulsive", "energy_released_eV": {"HSE06": 3.64, "DD-r²SCAN": 4.56, "HISS": 4.15, "r²SCAN": 2.88}, "barrier_rests_on_an_extended_curve_in": "HSE06, DD-r²SCAN, HISS and r²SCAN", "Marcus's_barrier_eV": {"HSE06": 1.09, "DD-r²SCAN": 1.89, "HISS": 1.44, "r²SCAN": 0.56}, "emitted_light_eV": {"HSE06": 2.38, "DD-r²SCAN": 3.22, "HISS": 2.81, "r²SCAN": 1.69}, "absorbed_light_that_frees_the_carrier_eV": {"HSE06": 4.93, "DD-r²SCAN": 5.94, "HISS": 5.52, "r²SCAN": 4.14}, "doubts_on_the_cross_section": "The coupling along the line is very weak, as it is where symmetry forbids it, so other vibrations, or a band just past the edge, may carry the capture. The coupling was taken at a minimum beyond the stretch over which the curves follow one orbital, so it may be another orbital's. The coupling is that of one of several orbitals of nearly the same energy, so the carrier's own may differ.", "direct_multiphonon_cross_section_at_300_K_cm²": {"HSE06": "under 1e-24", "DD-r²SCAN": "under 1e-24", "HISS": "under 1e-24", "r²SCAN": "under 1e-24"}, "in_HSE06": {"coupling_eV_per_u½Å": 0.0001, "coupling_taken_at": "Nb_Mg(+2)", "Sommerfeld_factor_at_300_K": 0.0013}}, "agreement_between_methods": {"the_level_lies": {"in the gap's upper half": "HSE06, DD-r²SCAN, HISS and r²SCAN"}, "the_lower_barrier_on_the_curves_is": {"the electron's": "HSE06, DD-r²SCAN, HISS and r²SCAN"}, "the_electron's_capture_is": {"inverted": "HSE06, DD-r²SCAN, HISS and r²SCAN"}, "the_hole's_capture_is": {"inverted": "HSE06, DD-r²SCAN, HISS and r²SCAN"}, "range_of_λ_among_the_hybrids_as_percent_of_its_mean": 6}, "atoms_in_HSE06": {"orbital_that_takes_the_carrier": "By Löwdin's projections at x = 0.5 and one k-point, which can make like atoms differ, it has 78% on Nb1 (mostly d), 5% on O1 (mostly p) and 5% on O2 (mostly p), and 0% on the half of the atoms that is furthest from the defect.", "bonds_and_near_distances_that_change_most_Å_from_+2_to_+1": ["O1–Mg3 2.265 → 2.123", "Mg4–O2 2.265 → 2.123", "O2–Nb1 1.996 → 2.110", "O1–Nb1 1.996 → 2.110", "Mg2–O4 2.165 → 2.060", "Mg1–O6 2.165 → 2.060"], "columns": "atom | place at x = 0, in Å from the defect's middle | move to x = 1, in Å | moments at x = 0 and 1, in μB | Bader charges likewise", "nearest_atoms": ["Nb1 | 0.00 0.00 0.00 | 0.00 0.00 0.00 | 0.74 1.47 | 2.47 1.97", "O1 | 0.00 -2.00 0.00 | 0.00 -0.11 0.00 | -0.01 0.05 | -1.56 -1.64", "O2 | 0.00 2.00 0.00 | 0.00 0.11 0.00 | -0.01 0.05 | -1.56 -1.64", "O3 | 2.09 0.00 0.00 | 0.02 0.00 0.00 | 0.05 0.05 | -1.61 -1.64", "O4 | 0.00 0.00 2.09 | 0.00 0.00 0.09 | 0.05 0.08 | -1.61 -1.66", "O5 | -2.09 0.00 0.00 | -0.02 0.00 0.00 | 0.05 0.05 | -1.61 -1.64", "O6 | 0.00 0.00 -2.09 | 0.00 0.00 -0.09 | 0.05 0.08 | -1.61 -1.66", "Mg1 | 0.00 0.00 -4.25 | 0.00 0.00 0.01 | 0.00 0.00 | 1.74 1.74", "Mg2 | 0.00 0.00 4.25 | 0.00 0.00 -0.01 | 0.00 0.00 | 1.74 1.74", "Mg3 | 0.00 -4.26 0.00 | 0.00 0.03 0.00 | 0.00 0.00 | 1.74 1.74", "Mg4 | 0.00 4.26 0.00 | 0.00 -0.03 0.00 | 0.00 0.00 | 1.74 1.74"]}, "curves_in_HSE06": {"columns": "x | Q in u½Å | the cell's energy in eV above its own minimum, of Nb_Mg(+2) | of Nb_Mg(+1). Brackets mark a point that the curve leaves out, as one charge's electrons are changing their state there or before it, and a dash one that wasn't obtained.", "points": ["-1.60 | -1.73 | 2.618 | –", "-1.20 | -1.30 | 1.414 | –", "-0.80 | -0.87 | 0.612 | –", "-0.40 | -0.43 | 0.147 | (1.668)", "0.00 | 0.00 | 0.000 | (0.873)", "0.25 | 0.27 | 0.055 | 0.488", "0.50 | 0.54 | 0.219 | 0.215", "0.75 | 0.81 | 0.485 | 0.053", "1.00 | 1.08 | (0.837) | 0.000", "1.40 | 1.52 | (1.542) | 0.138", "1.84 | 2.00 | – | 0.599", "2.29 | 2.48 | – | 1.402", "2.76 | 2.98 | – | 2.607"]}, "host_crystal": {"primitive_cell_Å": ["2.1019 -2.1019 0.0000", "-2.1019 0.0000 -2.1019", "2.1019 2.1019 0.0000"], "supercell_matrix": [[1, 4, 5], [-1, -2, 3], [3, -2, -1]], "nearest_image_Å": 12.6, "means_over_directions_in_r²SCAN": {"optical_permittivity": 3.01, "static_permittivity": 9.8, "mean_longitudinal_optical_phonon_meV": 89}, "masses_of_one_band_and_valley_in_HSE06": {"electron": {"density_of_states": 0.36, "harmonic_mean": 0.36}, "hole": {"density_of_states": 2.3, "harmonic_mean": 0.86}}}, "notes_on_the_results": {"notes_with_values_in_HSE06_unless_they_name_another_method": ["In HSE06, DD-r²SCAN, HISS and r²SCAN the carrier changes its orbital on the defect between the minima. The curves keep to one orbital, so barriers beyond that change are less sure."]}, "run_times": ["HSE06 relaxation and search for lower electronic states in our DFT code, 3 runs (160 atoms): 27 to 42 s each on one H100.", "HSE06 in our DFT code: both charges' relaxations, the points of both curves, and the searches for lower electronic states (160 atoms): 281 s on one H100.", "HSE06 relaxation of the perfect supercell, and band edges in the primitive cell, in our DFT code (160 atoms): 14 s on one H200.", "HSE06 electron–phonon couplings with the band edges in our DFT code (160 atoms): 180 s on one H100.", "DD-r²SCAN in our DFT code: both charges' relaxations, the points of both curves, and the searches for lower electronic states (160 atoms): 428 s on one H100.", "DD-r²SCAN relaxation of the perfect supercell, and band edges in the primitive cell, in our DFT code (160 atoms): 20 s on one H200.", "HISS in our DFT code: both charges' relaxations, the points of both curves, and the searches for lower electronic states (160 atoms): 418 s on one H100.", "HISS relaxation of the perfect supercell, and band edges in the primitive cell, in our DFT code (160 atoms): 35 s on one H200.", "r²SCAN in our DFT code: both charges' relaxations, the points of both curves, and the searches for lower electronic states (160 atoms): 1,147 s on 32 vCPUs (AMD EPYC 9755).", "r²SCAN relaxation of the perfect supercell, and band edges in the primitive cell, in our DFT code (160 atoms): 13 s on 32 vCPUs (AMD EPYC)."]}